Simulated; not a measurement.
{"formula": "Rh8Ir2Pt", "space_group": "C2/m", "property": "relaxed structure and formation energy", "method": {"name": "r²SCAN", "program": "dft", "known_error": "On alloys and other crystals with few anions or none in our tests, it missed measured formation enthalpies by 0.05 eV per atom and volumes by 1.5% on average. Its competing phases and elements may have used any of our builds. Put on one zero, their energies agreed within 0.13 meV per atom in nine of ten, but about one magnetic run in fifty ended in another state."}, "notes": ["A learned potential took the relaxation's first steps, and DFT finished it. No distortion of lower symmetry was looked for, except any that an order of spins or orbitals brings, so the crystal may be unstable against one.", "The values with spin–orbit coupling rest on a further run, with no atom moved. All the others leave it out.", "The hull is built from a list of measured and predicted phases of these elements, in the same method. Most of those were relaxed by a learned potential and then loosely by DFT, which in a few left the potential's cell as it was.", "In our tests the cohesive energies of 22 transition metals missed by 0.4 eV per atom on average, and a compound carries its elements' errors in proportion.", "The states at the Fermi level are averaged over about 0.1 eV.", "A label such as Rh1 counts that element's sites, in the structure's order.", "The formation energy is relative to fcc Rh, fcc Ir and fcc Pt.", "Our list of phases has no other structure of this formula, so none was compared."], "structure": {"cell": {"a": 13.781, "b": 3.816, "c": 6.041, "beta": 105.16}, "sites": [["Rh", "4i", 0.0921, 0, 0.4591], ["Rh", "4i", 0.1832, 0, 0.9096], ["Rh", "4i", 0.362, 0, 0.8126], ["Rh", "4i", 0.4527, 0, 0.2745], ["Ir", "4i", 0.2719, 0, 0.3637], ["Pt", "2a", 0, 0, 0]], "relaxed_in": "r²SCAN", "before_relaxation": {"source": "a calculated one from the Alexandria database", "space_group": "C2/m", "cell": {"a": 13.914, "b": 3.855, "c": 6.102, "beta": 105.18}, "sites": [["Rh", "4i", 0.0924, 0, 0.459], ["Rh", "4i", 0.1833, 0, 0.91], ["Rh", "4i", 0.3618, 0, 0.8124], ["Rh", "4i", 0.4528, 0, 0.274], ["Ir", "4i", 0.2718, 0, 0.364], ["Pt", "2a", 0, 0, 0]]}}, "values": {"formation_energy_eV_per_atom": -0.027, "energy_above_hull_meV_per_atom": 1, "cohesive_energy_eV_per_atom": 5.79, "band_gap_eV": 0.0, "states_at_fermi_level_per_eV_per_atom": 1.16, "unenhanced_sommerfeld_coefficient_mJ_per_K2_per_mol_of_atoms": 2.73, "density_g_per_cm3": 15.19, "volume_Å3_per_atom": 13.94, "magnetic_order": "none", "formation_energy_with_spin_orbit_eV_per_atom": -0.034, "band_gap_with_spin_orbit_eV": 0.0, "states_at_fermi_level_with_spin_orbit_per_eV_per_atom": 1.16, "dimensions_of_bonding": 3, "is_polar": false, "nearest_neighbours_Å": {"Rh–Ir": 2.67, "Rh–Rh": 2.67, "Rh–Pt": 2.72}, "neighbours": {"Rh1": "8 Rh at 2.67 to 2.73 Å, 3 Ir at 2.69 Å and 1 Pt at 2.73 Å [cuboctahedron]", "Rh2": "8 Rh (4 at 2.68, 2 at 2.70 and 2 at 2.72 Å), 3 Ir at 2.70 Å and 1 Pt at 2.72 Å [cuboctahedron]", "Rh3": "3 Ir at 2.67 Å, 7 Rh at 2.68 to 2.74 Å and 2 Pt at 2.72 Å [cuboctahedron]", "Rh4": "9 Rh at 2.67 to 2.74 Å, 1 Ir at 2.68 Å and 2 Pt at 2.72 Å [cuboctahedron]", "Ir": "10 Rh at 2.67 to 2.70 Å and 2 Ir at 2.69 Å [cuboctahedron]", "Pt": "12 Rh (10 at 2.72 and 2 at 2.73 Å) [cuboctahedron]"}, "shortest_distances_of_other_pairs_Å": {"Ir–Pt": 3.82, "Pt–Pt": 3.82}, "lowest_mixture_of_other_formulas": [{"formula": "Rh6IrPt", "space_group": "P4/mmm", "share_of_atoms": 0.727, "formation_energy_eV_per_atom": -0.029, "structure_is_from": "OQMD"}, {"formula": "Rh2Ir", "space_group": "Immm", "share_of_atoms": 0.273, "formation_energy_eV_per_atom": -0.025, "structure_is_from": "Alexandria"}], "energy_above_that_mixture_meV_per_atom": 1}, "notes_on_the_results": {"notes": ["No lower state came from starting with parallel or opposed spins."]}, "run_times": {"relaxation_and_ground_state": ["The learned potential PET-MAD, first guess at the structure, which DFT may not use (11 atoms): 12 s on 4 vCPUs (AMD EPYC).", "r²SCAN single point, 2 runs (11 atoms): 15 s (72 k-points, spin-polarised) and 19 s (225 k-points, light settings) on 4 vCPUs (AMD EPYC).", "r²SCAN single point, 22 runs (11 atoms): from 9 s (225 k-points, spin-polarised, light settings) to 18 s (600 k-points) on 16 vCPUs (AMD EPYC), summing to 4.4 min.", "r²SCAN relaxation, 2 runs (11 atoms): 12 s (240 k-points, 5 steps) and 18 s (600 k-points, 3 steps) on 16 vCPUs (AMD EPYC).", "r²SCAN single point with band energies (11 atoms, 336 k-points, bands at 404 k-points): 17 s on 16 vCPUs (AMD EPYC).", "r²SCAN single point with density of states (11 atoms, 135 k-points, 1,080-point k-mesh for the density of states): 10 s on 16 vCPUs (AMD EPYC).", "r²SCAN+SOC single point with density of states (11 atoms, 135 k-points, 1,080-point k-mesh for the density of states): 43 s on 16 vCPUs (AMD EPYC).", "Together these used 1.7 vCPU-hours."]}}